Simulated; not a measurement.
{"formula": "Sr5Zn2Al", "space_group": "I4/mcm", "property": "relaxed structure and formation energy", "method": {"name": "r²SCAN", "program": "dft", "known_error": "On alloys and other crystals with few anions or none in our tests, it missed measured formation enthalpies by 0.05 eV per atom and volumes by 1.5% on average. Its competing phases and elements may have used any of our builds. Put on one zero, their energies agreed within 0.13 meV per atom in nine of ten, but about one magnetic run in fifty ended in another state."}, "notes": ["A learned potential took the relaxation's first steps, and DFT finished it. No distortion of lower symmetry was looked for, except any that an order of spins or orbitals brings, so the crystal may be unstable against one.", "The hull is built from a list of measured and predicted phases of these elements, in the same method. Most of those were relaxed by a learned potential and then loosely by DFT, which in a few left the potential's cell as it was.", "The states at the Fermi level are averaged over about 0.1 eV.", "A label such as Sr1 counts that element's sites, in the structure's order.", "The formation energy is relative to fcc Sr (ferromagnetic in r²SCAN, unlike the real metal; the moments lower that metal by about 8 meV per Sr atom), hcp Zn and fcc Al.", "Our list of phases has no other structure of this formula, so none was compared."], "caution": "Some of these results are doubtful; see the notes after them.", "structure": {"cell": {"a": 8.281, "c": 16.996}, "sites": [["Sr", "4c", 0, 0, 0], ["Sr", "16l", 0.1806, 0.6806, 0.1468], ["Zn", "8h", 0.3963, 0.8963, 0], ["Al", "4a", 0, 0, 0.25]], "relaxed_in": "r²SCAN", "before_relaxation": {"source": "a calculated one from the Alexandria database", "space_group": "I4/mcm", "cell": {"a": 8.296, "c": 17.018}, "sites": [["Sr", "4c", 0, 0, 0], ["Sr", "16l", 0.1789, 0.6789, 0.1477], ["Zn", "8h", 0.3928, 0.8928, 0], ["Al", "4a", 0, 0, 0.25]]}}, "values": {"formation_energy_eV_per_atom": -0.153, "energy_above_hull_meV_per_atom": 12, "cohesive_energy_eV_per_atom": 2.09, "band_gap_eV": 0.0, "states_at_fermi_level_per_eV_per_atom": 0.59, "unenhanced_sommerfeld_coefficient_mJ_per_K2_per_mol_of_atoms": 1.39, "density_g_per_cm3": 3.4, "volume_Å3_per_atom": 36.42, "magnetic_order": "ferromagnetic", "kind_of_order_is_decided_in_this_method": false, "net_moment_μB_per_formula_unit": 0.31, "dimensions_of_bonding": 3, "is_polar": false, "nearest_neighbours_Å": {"Zn–Zn": 2.43, "Sr–Zn": 3.39, "Sr–Al": 3.51}, "neighbours": {"Sr1": "4 Zn at 3.39 Å and 8 Sr at 3.93 Å", "Sr2": "3 Zn (2 at 3.49 and 1 at 3.55 Å), 2 Al at 3.51 Å and 8 Sr at 3.87 to 4.30 Å", "Zn": "1 Zn at 2.43 Å and 8 Sr (2 at 3.39, 4 at 3.49 and 2 at 3.55 Å)", "Al": "8 Sr at 3.51 Å"}, "lowest_mixture_of_other_formulas": [{"formula": "SrZn", "space_group": "Pnma", "share_of_atoms": 0.5, "formation_energy_eV_per_atom": -0.201, "structure_is_from": "the Materials Project"}, {"formula": "Sr8Al7", "space_group": "P2_13", "share_of_atoms": 0.268, "formation_energy_eV_per_atom": -0.244, "structure_is_from": "the Materials Project"}, {"formula": "Sr", "share_of_atoms": 0.232}], "energy_above_that_mixture_meV_per_atom": 12}, "notes_on_the_results": {"notes": ["The relaxed crystal is itself among the listed phases, one from Alexandria.", "The magnetic order is undecided, since no order with opposed spins was tried. DFT often gives a metal weak moments that the real one lacks, so this one's may not be real."]}, "run_times": {"relaxation_and_ground_state": ["The learned potential PET-MAD, first guess at the structure, which DFT may not use (16 atoms): 14 s on 4 vCPUs (AMD EPYC).", "r²SCAN single point, 2 runs (16 atoms): 12 s (75 k-points, light settings) and 44 s (16 k-points, spin-polarised) on 4 vCPUs (AMD EPYC).", "r²SCAN single point, 2 runs (16 atoms, 75 k-points, spin-polarised, light settings): 9 to 10 s each on 16 vCPUs (AMD EPYC).", "r²SCAN relaxation, 3 runs (16 atoms): from 12 s (147 k-points, 2 steps) to 48 s (75 k-points, spin-polarised, 8 steps) on 16 vCPUs (AMD EPYC), summing to 94 s.", "r²SCAN single point with band energies (16 atoms, 147 k-points, bands at 61 k-points, spin-polarised): 45 s on 16 vCPUs (AMD EPYC).", "Together these used 47 vCPU-minutes."]}}